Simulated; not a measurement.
{"property": "capture of carriers at a defect's level", "host": "germanium", "formula": "Ge", "space_group": "Fd-3m", "defect": "P on a site of Ge next to P on a site of Ge", "symbol": "P_Ge–P_Ge", "level": "(+2/+1)", "series": ["Capture at the levels of P_Ge–P_Ge in germanium", "Capture at the (+2/+1) level of P_Ge in germanium, alone and with a neighbouring defect"], "method": "Every value is calculated by DFT, and not measured, in our plane-wave PAW DFT code. Each is under its method's name: the screened hybrid HSE06; DD-r²SCAN, which is r²SCAN with a share of 1/ε∞ = 0.065 of unscreened exact exchange; the middle-range hybrid HISS; or plain r²SCAN, whose gap is too narrow. The cell has 216 sites, on the measured lattice (at 298 K, doi:10.1107/S0021889875010965), with a shifted 2×2×2 k-mesh and smooth cutoffs centred on 360 eV (HSE06 and HISS) and 390 eV (DD-r²SCAN and r²SCAN). The defect's runs and the band edges take large frozen cores for Ge. Each charge's start came from a search of many sites, shapes and spins in r²SCAN and HSE06, on an earlier build. HSE06 relaxed those starts. To find two states that a downhill path joins, one charge's structure is then given the other charge and relaxed. Each method relaxed both states at those spins, and followed each along the line through the minima, with closed shells kept unpolarised. Lower electronic states were searched for at both minima's structures, and not at the other points. The points take a looser SCF tolerance than the default, which moved a test's energy by under 0.2 meV. Where the carrier leaves its orbital on the defect, the difference of the two curves is extended as a straight line. Levels have Kumagai and Oba's correction (Phys. Rev. B 89, 195205), and count from that method's own band edges. Cross-sections follow Alkauskas, Yan and Van de Walle (Phys. Rev. B 90, 075202), on each method's anharmonic curves. All take HSE06's electron–phonon coupling with the bands within 26 meV of the edge, uncorrected for the cell's charge, and a point charge's Sommerfeld factor at HSE06's harmonic mean mass. That analysis is by our own code. There is no spin–orbit coupling, dispersion term, vibrational entropy or narrowing of the gap by vibrations.", "lab_check": {"result": "This kind missed most of the marks that were set before it was compared with measurements. Only its levels passed. The figures are HSE06's, mostly for Si, Ge and GaN, and no gate oxide or silicon nitride was checked.", "levels": "Passed in HSE06 and DD-r²SCAN, and missed in the other two. 55 of 57 were found, and missed by 0.13 eV on average (10% of the gap), and by up to 0.67. DD-r²SCAN's missed by 0.13, HISS's by 0.18 and r²SCAN's by 0.28. Differences within a host missed by 0.14 eV, which is 90% of their mean size, though those over 0.2 eV had the right sign in 93% of pairs. The only three in oxides (Ga₂O₃ and ZnO) were all about 0.4 eV too shallow (34 to 71% of their depth). HSE06's gaps of GaN and AlN are 8% too narrow, and the other hybrids' 5 to 16% too wide. Oxides' gaps may be further off.", "relaxation_energies": "Missed. 20 were too large by 0.17 eV on average (53% of the measured mean), as an offset and not a factor, and the other hybrids' were larger still. In GaN about 0.07 eV of that comes from how the measured ones are defined. Changes within a host were good to 28%, and those over 0.1 eV had the right sign in 96% of pairs. Ten phonon energies were 37% too low, largely as they leave out the ions beyond the cell.", "light": "Missed. All 16 energies were too low, by 0.45 eV on average (17%; DD-r²SCAN's missed by 12% and HISS's by 11%) and by up to 1.3 in ZnO, though changes over 0.2 eV within a host all had the right sign. Ten widths in GaN were within 11% on average, but their order was unreliable.", "cross_sections": "Missed badly. 30 of 44 got a value. The 16 that release under three times their relaxation energy were off by a median factor of 10, and by up to 10⁵. The other 14 were off by a median factor of about 6,000, and by up to 10¹⁰ or more, nearly all too low, as were all 7 at attractive centres.", "barriers": "Missed. The cross-sections' own had a value for only 11, which missed by 0.02 eV on average, or as much as their size. Of the 16 classical barriers on the curves, 8 were under 0.1 eV, and the rest were 0.12 to 2.3 eV. So a high barrier or a small cross-section here doesn't show that the real capture is slow."}, "known_error": "A random sample, of 69 levels of 25 defects, was repeated in HSE06 in a cell about twice as large, at one k-point. In gaps over 2 eV the levels moved by 0.3% of the gap on average, the relaxation energies by 1.5% of their mean and the barriers by 5% of theirs. In narrower gaps those were 1.3%, 7% and 27%, the last mostly in a few cases. Cross-sections typically moved under twofold, but at worst by over 10⁵ (in Ge). By the later, fuller set of those repeats, about one in nine distances between the minima, and one in seven Huang–Rhys factors, moved by 10% or more. Searching 26 crossings in all coordinates changed their barriers by about 20% of their mean, and lowered 5 by over 0.1 eV. In a small cell, VASP's HSE06 repeated 172 sums of the two relaxation energies to 0.3% of their mean in the wider gaps, and to 0.5% in the narrower. In one more it ended in another electronic state, and was 55% higher. A barrier that rests on an extended curve is rough. Searching 61 defects again, with three times the random moves, found a lower state at 7 of their 183 stable charges (4%).", "definitions": "Q is the mass-weighted distance along the straight line from the higher charge's minimum (x = 0) to the lower's (x = 1). A charge's relaxation energy is its energy at the other's structure above its own minimum. Its phonon energy is from the cell's curvature along Q about that minimum, and its Huang–Rhys factor counts the phonons in its relaxation. A barrier on the curves is the least classical energy at which the two states meet, with the carrier at its band's edge. Tunnelling or a crossing off the line can make a real activation energy far lower, and a repulsive centre's field adds to it. Marcus's is (released − λ)²/4λ, for the mean relaxation energy λ, where the two are within twofold. A capture is inverted if it releases more than the final charge's relaxation energy. Light's energies are vertical ones, between the level and that band's edge. They're given where they lie in the gap and both charges keep the carrier on the defect, and don't show that it glows. A width is at half height, for a Gaussian. It takes one vibration along the line for all those in the cell, and so is narrower than they would give wherever soft and stiff ones both take part. A cross-section is for direct capture by many phonons alone, into one final structure, and is the coefficient over √(3kT/m), with the density-of-states mass. It leaves out capture through excited or hydrogen-like states, other vibrations, Auger capture and light, so a real one can be far larger. The carrier is taken to be in its band, though many oxides trap holes by themselves. A host's atom between the sites, with an empty site beside it, has sometimes just swung aside by about 1 Å, with its bonds whole. A small v is a vacancy.", "notes_with_values_in_HSE06_unless_they_name_another_method": ["Some of these results are doubtful; see the notes after them."], "band_gap_eV": {"HSE06": 0.79, "DD-r²SCAN": 0.7, "HISS": 1.06, "r²SCAN": 0.45}, "level_above_valence_band_eV": {"HSE06": 0.22, "DD-r²SCAN": 0.1, "HISS": 0.34, "r²SCAN": -0.01}, "distance_between_the_minima_u½Å": {"HSE06": 3.58, "DD-r²SCAN": 3.61, "HISS": 3.67, "r²SCAN": 3.54}, "longest_move_of_an_atom_Å": {"HSE06": 0.2, "DD-r²SCAN": 0.21, "HISS": 0.23, "r²SCAN": 0.21}, "states": [{"charge": 2, "net_spin_μB": 0, "structure_in_HSE06": "One P lies on a 4-fold site of Ge, with 1 P at 2.30 Å and 3 Ge at 2.45 Å. One P lies on a 4-fold site of Ge, with 1 P at 2.30 Å and 3 Ge at 2.45 Å. Those two atoms are 2.30 Å apart.", "relaxation_energy_eV": {"HSE06": 0.43, "DD-r²SCAN": 0.4, "HISS": 0.55, "r²SCAN": 0.33}, "phonon_energy_meV": {"HSE06": 21, "DD-r²SCAN": 21, "HISS": 24, "r²SCAN": 20}, "Huang_Rhys_factor": {"HSE06": 20.0, "DD-r²SCAN": 19.0, "HISS": 23.0, "r²SCAN": 17.0}}, {"charge": 1, "net_spin_μB": 1, "structure_in_HSE06": "One P lies on a 4-fold site of Ge, with 3 Ge at 2.37 Å and 1 P at 2.70 Å. One P lies on a 4-fold site of Ge, with 3 Ge at 2.37 Å and 1 P at 2.70 Å. Those two atoms are 2.70 Å apart.", "relaxation_is_a_rough_one_from_an_extended_curve_in": "HSE06, DD-r²SCAN, HISS and r²SCAN", "relaxation_energy_eV": {"HSE06": 0.32, "DD-r²SCAN": 0.33, "HISS": 0.45, "r²SCAN": 0.29}, "phonon_energy_meV": {"HSE06": 15, "DD-r²SCAN": 16, "HISS": 17, "r²SCAN": 15}, "Huang_Rhys_factor": {"HSE06": 21.0, "DD-r²SCAN": 21.0, "HISS": 26.0, "r²SCAN": 20.0}}], "electron_capture": {"reaction": "P_Ge–P_Ge(+2) + e⁻ → P_Ge–P_Ge(+1)", "centre": "attractive", "energy_released_eV": {"HSE06": 0.57, "DD-r²SCAN": 0.6, "HISS": 0.72, "r²SCAN": 0.45}, "barrier_rests_on_an_extended_curve_in": "HSE06, DD-r²SCAN, HISS and r²SCAN", "barrier_on_the_curves_eV": {"HSE06": 0.11, "DD-r²SCAN": 0.13, "HISS": 0.09, "r²SCAN": "0.0 to 0.5, by where the extension begins"}, "Marcus's_barrier_eV": {"HSE06": 0.03, "DD-r²SCAN": 0.04, "HISS": 0.03, "r²SCAN": 0.02}, "direct_multiphonon_cross_section_at_300_K_cm²": {"HSE06": 3.2e-14, "DD-r²SCAN": 1.9e-14, "HISS": 4.5e-14}, "its_range_among_the_hybrids_in_decades": 0.4, "in_HSE06": {"coupling_eV_per_u½Å": 0.029, "coupling_taken_at": "P_Ge–P_Ge(+1)", "Sommerfeld_factor_at_300_K": 7.4, "coefficient_at_300_K_cm³_per_s": 8.1e-07, "cross_section_cm²": {"150 K": 1.6e-14, "450 K": 4.6e-14}, "its_activation_energy_near_300_K_eV": 0.03}}, "hole_capture": {"reaction": "P_Ge–P_Ge(+1) + h⁺ → P_Ge–P_Ge(+2)", "centre": "repulsive", "energy_released_eV": {"HSE06": 0.22, "DD-r²SCAN": 0.1, "HISS": 0.34, "r²SCAN": -0.01}, "barrier_rests_on_an_extended_curve_in": "r²SCAN", "barrier_on_the_curves_eV": {"HSE06": 0.03, "DD-r²SCAN": 0.06, "HISS": 0.03, "r²SCAN": 0.09}, "Marcus's_barrier_eV": {"HSE06": 0.02, "DD-r²SCAN": 0.05, "HISS": 0.01, "r²SCAN": 0.08}, "doubts_on_the_cross_section": "The coupling along the line is very weak, as it is where symmetry forbids it, so other vibrations, or a band just past the edge, may carry the capture.", "direct_multiphonon_cross_section_at_300_K_cm²": {"HSE06": 7.2e-23, "DD-r²SCAN": 4.3e-23, "HISS": 5.2e-23, "r²SCAN": 2.7e-23}, "its_range_among_the_hybrids_in_decades": 0.2, "in_HSE06": {"coupling_eV_per_u½Å": 0.0, "coupling_taken_at": "P_Ge–P_Ge(+1)", "Sommerfeld_factor_at_300_K": 0.24, "coefficient_at_300_K_cm³_per_s": 1.3e-15, "cross_section_cm²": {"150 K": 3e-23, "450 K": 8.8e-23}, "its_activation_energy_near_300_K_eV": 0.02}}, "agreement_between_methods": {"the_level_lies": {"in the gap's lower half": "HSE06, DD-r²SCAN and HISS", "outside the gap": "r²SCAN"}, "the_lower_barrier_on_the_curves_is": {"the hole's": "HSE06, DD-r²SCAN and HISS"}, "the_electron's_capture_is": {"inverted": "HSE06, DD-r²SCAN, HISS and r²SCAN"}, "the_hole's_capture_is": {"not inverted": "HSE06, DD-r²SCAN, HISS and r²SCAN"}, "range_of_λ_among_the_hybrids_as_percent_of_its_mean": 33}, "atoms_in_HSE06": {"orbital_that_takes_the_carrier": "By Löwdin's projections at x = 0.5 and one k-point, which can make like atoms differ, it has 24% on P1 (mostly p) and 24% on P2 (mostly p), and 12% on the half of the atoms that is furthest from the defect.", "bonds_and_near_distances_that_change_most_Å_from_+2_to_+1": ["P1–P2 2.298 → 2.704", "Ge3–P1 2.448 → 2.375", "Ge6–P2 2.448 → 2.375", "Ge4–P2 2.448 → 2.375", "Ge5–P1 2.448 → 2.375", "Ge1–P1 2.448 → 2.375"], "columns": "atom | place at x = 0, in Å from the defect's middle | move to x = 1, in Å | moments at x = 0 and 1, in μB", "nearest_atoms": ["P1 | 0.66 -0.66 -0.66 | 0.12 -0.12 -0.12 | 0.00 0.28", "P2 | -0.66 0.66 0.66 | -0.12 0.12 0.12 | 0.00 0.28", "Ge1 | 2.09 -2.09 0.71 | 0.04 -0.04 -0.08 | 0.00 0.03", "Ge2 | -2.09 2.09 -0.71 | -0.04 0.04 0.08 | 0.00 0.03", "Ge3 | -0.71 -2.10 -2.09 | 0.08 -0.04 -0.04 | 0.00 0.03", "Ge4 | 0.71 2.10 2.10 | -0.08 0.04 0.04 | 0.00 0.03", "Ge5 | 2.09 0.71 -2.10 | 0.04 -0.08 -0.04 | 0.00 0.03", "Ge6 | -2.10 -0.71 2.10 | -0.04 0.08 0.04 | 0.00 0.03"]}, "curves_in_HSE06": {"columns": "x | Q in u½Å | the cell's energy in eV above its own minimum, of P_Ge–P_Ge(+2) | of P_Ge–P_Ge(+1). Brackets mark a point that the curve leaves out, as one charge's electrons are changing their state there or before it, and a dash one that wasn't obtained.", "points": ["-1.31 | -4.70 | 2.679 | –", "-1.06 | -3.80 | 1.467 | (1.732)", "-0.78 | -2.79 | 0.657 | (0.943)", "-0.49 | -1.77 | 0.222 | (0.517)", "0.00 | 0.00 | 0.000 | (0.254)", "0.25 | 0.89 | 0.038 | 0.181", "0.50 | 1.79 | 0.136 | 0.085", "0.75 | 2.68 | 0.273 | 0.022", "1.00 | 3.58 | 0.435 | 0.000", "1.63 | 5.85 | (0.858) | 0.141", "2.31 | 8.28 | (1.282) | 0.583", "3.07 | 11.00 | – | 1.302", "4.19 | 15.00 | – | 2.845"]}, "host_crystal": {"primitive_cell_Å": ["0.0000 2.8289 -2.8289", "-2.8285 -2.8288 0.0000", "0.0000 2.8289 2.8289"], "supercell_matrix": [[3, 6, 3], [3, 0, 3], [3, 0, -3]], "nearest_image_Å": 17, "means_over_directions_in_HSE06": {"optical_permittivity": 15.36, "static_permittivity": 15.4}, "masses_of_one_band_and_valley_in_HSE06": {"electron": {"density_of_states": 0.21, "harmonic_mean": 0.12}, "hole": {"density_of_states": 0.39, "harmonic_mean": 0.077}}}, "notes_on_the_results": {"notes_with_values_in_HSE06_unless_they_name_another_method": ["In the search for starts this pair at +2 and +1 lay above its separated parts at every Fermi level, so there it isn't bound, and would last only while they can't move.", "In r²SCAN the level lies outside the gap, so one of the two charges would give up its carrier to a band.", "In r²SCAN the range of the electron's barrier includes an extension from a point at which two orbitals seem to mix, which tends to be too high.", "In r²SCAN the curves leave out one or more points at or between the minima, from where the energy or slope breaks from their trend, so barriers beyond that are less sure."]}, "run_times": ["HSE06 relaxation and search for lower electronic states in our DFT code, 3 runs (216 atoms): 30 to 39 s each on one H100.", "HSE06 in our DFT code: both charges' relaxations, the points of both curves, and the searches for lower electronic states (216 atoms): 413 s on one H100.", "HSE06 relaxation of the perfect supercell, and band edges in the primitive cell, in our DFT code (216 atoms): 15 s on one H100.", "HSE06 electron–phonon couplings with the band edges in our DFT code (216 atoms): 180 s on one H100.", "DD-r²SCAN in our DFT code: both charges' relaxations, the points of both curves, and the searches for lower electronic states (216 atoms): 618 s on one H100.", "DD-r²SCAN relaxation of the perfect supercell, and band edges in the primitive cell, in our DFT code (216 atoms): 21 s on one H200.", "HISS in our DFT code: both charges' relaxations, the points of both curves, and the searches for lower electronic states (216 atoms): 441 s on one H100.", "HISS relaxation of the perfect supercell, and band edges in the primitive cell, in our DFT code (216 atoms): 36 s on one H200.", "r²SCAN in our DFT code: both charges' relaxations, the points of both curves, and the searches for lower electronic states (216 atoms): 3,847 s on 32 vCPUs (AMD EPYC 9755).", "r²SCAN relaxation of the perfect supercell, and band edges in the primitive cell, in our DFT code (216 atoms): 46 s on 32 vCPUs (AMD EPYC)."]}